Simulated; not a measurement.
{"formula": "Rb3ScPu2Te6", "space_group": "C2/m", "property": "effective masses", "method": {"name": "r²SCAN+rVV10 without spin–orbit coupling or phonons, as the bare bands' conductivity masses, averaged over each edge's carriers at 300 K", "program": "The DFT code and BoltzTraP2 26.3.1", "known_error": "We have no test on magnets or on bands as narrow as its electrons', whose masses depend strongly on the functional, and whose real carriers often hop as small polarons."}, "notes": ["A carrier's mass is the harmonic mean over directions.", "The distance to the next band is the least at one k-point, among the states within 0.1 eV of the edge.", "The moments are held in their order, which a real crystal may have lost at 300 K. Another order, even of nearly the same energy, can halve or double a heavy mass.", "Values are capped at 50 mₑ. A heavier mass is only rough, and the interpolation's noise can make it far too light.", "In reality an actinide's 5f bands are much changed by spin–orbit coupling and by correlation, which are left out, so the figures for any edge that is made of them are only a rough guide.", "The remaining notes are on the crystal's structure and ground state.", "A partly filled 5f shell has several states in r²SCAN, and a calculation can end in one that is up to 0.1 eV per atom above the lowest, with another gap and another ranking of the magnetic orders.", "With moments on an open 5f shell, the gap in r²SCAN+rVV10 was typically one to two thirds of HSE06's in our tests, both without spin–orbit coupling, which may narrow them.", "r²SCAN+rVV10 can choose the wrong magnetic order, or give one to a crystal that really has none."], "caution": "Some of these results are doubtful; see the notes after them.", "values": {"electron_mass_mₑ": 20, "electron_masses_by_direction_mₑ": {"along a": 7.2, "normal to the ab plane": "over 50", "along b": "over 50"}, "electron_density_of_states_mass_mₑ": 12, "effective_density_of_conduction_states_at_300_K_per_cm3": 1.1e+21, "distance_to_the_next_conduction_band_of_its_spin_eV": 0.0, "hole_mass_mₑ": 0.68, "hole_masses_by_direction_mₑ": {"along b": 0.32, "at 6° from a": 0.92, "at 6° from the normal to the ab plane": 4.7}, "hole_density_of_states_mass_mₑ": 0.93, "effective_density_of_valence_states_at_300_K_per_cm3": 2.2e+19, "distance_to_the_next_valence_band_of_its_spin_eV": 0.17}, "structure": {"cell": {"a": 7.776, "b": 13.634, "c": 8.772, "beta": 107.53}, "sites": [["Rb", "2a", 0, 0, 0], ["Rb", "4g", 0, 0.3279, 0], ["Sc", "2d", 0, 0.5, 0.5], ["Pu", "4h", 0, 0.1658, 0.5], ["Te", "4i", 0.2497, 0, 0.7012], ["Te", "8j", 0.2244, 0.3415, 0.6982]], "relaxed_in": "r²SCAN+rVV10", "starting_structure": "a calculated one from the Alexandria database"}, "ground_state": {"method": "r²SCAN+rVV10", "program": "dft", "energy_above_hull_meV_per_atom": 6, "magnetic_order": "antiferromagnetic", "kind_of_order_is_decided_in_this_method": false}, "notes_on_the_results": {"notes": ["Electrons: 7.17 mₑ along a, 230 normal to the ab plane and 310 along b, with a harmonic mean of 20.4. Their density-of-states mass, with all bands and valleys, is 12.5 mₑ. At the edge's own wavevector, the next band of its spin lies 0.05 eV higher. Among the states within 0.1 eV of the edge, that vertical distance falls to zero.", "HSE06 puts a band edge in another valley, so the masses may differ from these.", "The gap of these bands, 0.65 eV, is well under HSE06's, 1.84, so their edges may be other states than the real ones, or have other shapes.", "The magnetic cell is twice as large as the crystal's primitive cell. That folds the bands, so the next band can be the same one, brought from another wavevector.", "The remaining notes are on the crystal's structure and ground state.", "The ground state's moments on plutonium are the spins alone, without the orbital moments that spin–orbit coupling brings. The real moments on plutonium, and their order, may be quite different, or they may vanish.", "The magnetic order is undecided, since the lowest states are too close to rank with confidence.", "The gap depends on the order: in r²SCAN+rVV10 and on the same k-points, another state, with a net moment of 10.0 μB per formula unit, has a gap that is 0.31 eV narrower.", "The ground state's band edges weren't searched for again with spin–orbit coupling, so its gap with that may be too wide."]}, "run_times": {"this_property": ["r²SCAN+rVV10 single point with band energies, 7 runs (24 atoms, 72 k-points, spin-polarised): from 74 s (bands at 1 k-point) to 11 min (bands at 166 k-points) on 16 vCPUs, summing to 33 min.", "BoltzTraP2, band interpolation and Boltzmann transport (24 atoms, 20 bands, 457 irreducible k-points): 16 s on 4 vCPUs (AMD EPYC).", "Together these used 8.8 vCPU-hours."]}}